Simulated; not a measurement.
{"formula": "CuMnZrS4", "space_group": "Imma", "property": "relaxed structure and formation energy", "method": {"name": "r²SCAN", "program": "dft", "known_error": "On magnetic metals in our tests, it missed measured formation enthalpies by 0.08 eV per atom and volumes by 2% on average. Its competing phases and elements may have used one too. Put on one zero, their energies agreed within 0.13 meV per atom in nine of ten, but about one magnetic run in fifty ended in another state."}, "notes": ["A learned potential took the relaxation's first steps, and DFT finished it. No distortion of lower symmetry was looked for, except any that an order of spins or orbitals brings, so the crystal may be unstable against one.", "The hull is built from a list of measured and predicted phases of these elements, in the same method. Most of those were relaxed by a learned potential and then loosely by DFT, which in a few left the potential's cell as it was.", "In our tests the cohesive energies of 22 transition metals missed by 0.4 eV per atom on average, and a compound carries its elements' errors in proportion.", "The states at the Fermi level are averaged over about 0.1 eV.", "A label such as S1 counts that element's sites, in the structure's order.", "Our list of phases has no other structure of this formula, so none was compared.", "Without a U, r²SCAN can turn an insulating sulfide or selenide with moments into a metal, as r²SCAN did GaV₄S₈ in our tests, though most such metals had no gap in HSE06 either.", "r²SCAN can give a metal moments that are too large, or that the real one lacks, and can choose the wrong order."], "values": {"formation_energy_eV_per_atom": -1.171, "energy_above_hull_meV_per_atom": 11, "cohesive_energy_eV_per_atom": 4.69, "band_gap_eV": 0.0, "states_at_fermi_level_per_eV_per_atom": 0.27, "unenhanced_sommerfeld_coefficient_mJ_per_K2_per_mol_of_atoms": 0.64, "density_g_per_cm3": 4.17, "volume_Å3_per_atom": 19.22, "magnetic_order": "ferromagnetic", "kind_of_order_is_decided_in_this_method": true, "net_moment_μB_per_formula_unit": 4.0, "dimensions_of_bonding": 3, "is_polar": false, "nearest_neighbours_Å": {"Cu–S": 2.28, "Mn–S": 2.49, "Zr–S": 2.55}, "neighbours": {"Cu": "4 S (2 at 2.28 and 2 at 2.29 Å) [CuS₄ tetrahedron, angles 106 to 117°]", "Mn": "6 S at 2.49 Å [MnS₆ octahedron, angles 87 to 93°]", "Zr": "6 S (2 at 2.55 and 4 at 2.56 Å) [ZrS₆ octahedron]", "S1": "1 Cu at 2.29 Å, 1 Mn at 2.49 Å and 2 Zr at 2.56 Å", "S2": "1 Cu at 2.28 Å, 2 Mn at 2.49 Å and 1 Zr at 2.55 Å"}, "shortest_distances_of_other_pairs_Å": {"Mn–Zr": 3.62, "Mn–Mn": 3.63, "Zr–Zr": 3.65}, "lowest_mixture_of_other_formulas": [{"formula": "Cu4Zr7S16", "space_group": "R3m", "share_of_atoms": 0.514, "formation_energy_eV_per_atom": -1.464, "structure_is_by_analogy": true}, {"formula": "CuMn2S4", "space_group": "Fd-3m", "share_of_atoms": 0.333, "formation_energy_eV_per_atom": -0.788, "structure_is_by_analogy": true}, {"formula": "MnS", "space_group": "F-43m", "share_of_atoms": 0.095, "formation_energy_eV_per_atom": -1.12, "structure_is_from": "the Materials Project"}, {"formula": "Cu2ZrS3", "space_group": "C2/m", "share_of_atoms": 0.057, "formation_energy_eV_per_atom": -1.032, "structure_is_by_analogy": true}], "energy_above_that_mixture_meV_per_atom": 11}, "structure": {"cell": {"a": 7.297, "b": 7.26, "c": 10.156}, "sites": [["Cu", "4e", 0, 0.25, 0.619], ["Mn", "4a", 0, 0, 0], ["Zr", "4c", 0.25, 0.25, 0.25], ["S", "8h", 0, 0.0023, 0.245], ["S", "8i", 0.2344, 0.25, 0.999]], "relaxed_in": "r²SCAN", "before_relaxation": {"source": "a calculated one, made by putting other elements into a structure from the Materials Project or the Crystallography Open Database and relaxing it with the learned potential PET-OMat", "space_group": "Imma", "cell": {"a": 7.246, "b": 7.272, "c": 10.081}, "sites": [["Cu", "4e", 0, 0.25, 0.6205], ["Mn", "4a", 0, 0, 0], ["Zr", "4c", 0.25, 0.25, 0.25], ["S", "8h", 0, 0.0017, 0.2431], ["S", "8i", 0.2291, 0.25, 0.9962]]}}, "notes_on_the_results": {"notes": ["Through its 4 S, Cu shares corners with 6 Mn and 6 Zr. Through its 6 S, Mn shares edges with 2 Mn and 4 Zr, and corners with 6 Cu. Through its 6 S, Zr shares edges with 4 Mn and 2 Zr, and corners with 6 Cu.", "The formation energy is relative to fcc Cu, antiferromagnetic δ-Mn (lower in r²SCAN than its usual form), ω-Zr (lower in r²SCAN than its usual form) and orthorhombic S₈.", "The MnS in the mixture lies 45 meV per atom below its usual form, which is in space group Fm-3m (COD 9008675).", "It has no gap, as the valence and conduction bands overlap, by at least 0.31 eV."]}, "run_times": {"relaxation_and_ground_state": ["The learned potential PET-OMat, first guess at the structure, which DFT may not use (14 atoms): 8 s on 4 vCPUs (AMD EPYC).", "r²SCAN single point, 3 runs (14 atoms, spin-polarised): from 18 s (48 k-points) to 22 s (5×5×5 k-mesh, light settings) on 4 vCPUs (AMD EPYC), summing to 58 s.", "r²SCAN single point, 14 runs (spin-polarised): from 9 s (14 atoms, 128 k-points, light settings) to 58 s (56 atoms, 48 k-points, light settings) on 16 vCPUs (AMD EPYC), summing to 6.2 min.", "r²SCAN relaxation, 3 runs (14 atoms, spin-polarised): from 24 s to 25 s (both of those: 144 k-points, 7 steps) on 16 vCPUs (AMD EPYC), summing to 74 s.", "r²SCAN single point with band energies, 4 runs (14 atoms, 7×7×7 k-mesh, spin-polarised): from 15 s (bands at 4 k-points) to 29 s (bands at 153 k-points) on 16 vCPUs (AMD EPYC), summing to 91 s.", "Together these used 2.5 vCPU-hours."]}}